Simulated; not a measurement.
{"material": "amorphous SiO₂/largely crystalline HfO₂ with an oxide layer of 50% Hg and 50% Yb", "family": "dipole layers between amorphous silica and largely crystalline hafnia", "design": {"dopant": "Yb", "codopant": "Hg", "share": 50}, "added_cations_1e14_per_cm2": {"Hg": 3.63, "Yb": 3.63}, "method": "Learned potentials made this structure. NEP89 quenched the two films, and PET-MAD relaxed them, and then, with every mass set to 25 u, melted the middle of the stack at 5000 K, held it at 3200 K for 4.5 ps, cooled it to 1400 K in 9 ps and then to 100 K, and relaxed it. r²SCAN in VASP at 420 eV (PAW, Γ point, dipole correction) then relaxed it for up to 12 steps, towards 0.12 eV/Å. Atoms tagged 0 stayed where the potentials put them, and those tagged 2 moved as one body. A threshold shift is the vacuum step of a blank, which is the same stack with a layer of HfO₂, less this stack's. The learned potential is poor for open 4f shells, so it melted Lu in place of Yb, and only the DFT relaxation tells the two apart. There Yb is trivalent, with its 4f electrons held in the core, so their levels are left out of the gap. Our DFT code has no PAW file of Eu, Gd or Yb with 4f in the core, so VASP calculated these cells. The undoped ones are our DFT code's.", "check_against_measurements": "This method missed its check: for six elements, differences between mean shifts were 0.32 V off, where 0.25 was allowed and predicting no change gives 0.44. That supports a large change's direction, and not its size. The other quantities are unchecked. No measured shift was compared for Hg. No measured shift was compared for Yb.", "limits": "There is no silicon channel, gate metal or fixed charge, and the layer was put at the interface by hand. The potentials have no explicit long-range electrostatics. PET-MAD's energies favour large dipoles more than r²SCAN's do, so it probably exaggerates differences between layers. The slab's free faces can set its gap. The melt's height is fixed by an assumed volume for each oxide, which the added thickness mostly repeats.", "note": "This is one small glass. Its step scatters from glass to glass by 0.6 to 1.2 V, depending on the layer, so only the mean of many is a prediction. A state's shares are of its weight inside VASP's PAW spheres, and another division would give other shares.", "zero_of_the_shifts": "The blank only adds HfO₂ to HfO₂, which should shift nothing, yet its vacuum step lies 0.26 ± 0.05 V from that of the stack with no layer, for an unknown cause. So the zero of these shifts is unsure by about that much, and those from the blank were mostly more negative than the measured ones.", "r2SCAN": {"vacuum_step_hafnia_less_silica_eV": -2.154, "slab_gap_eV": 1.419, "highest_filled_state_shares": {"O": 0.94, "Si": 0.01, "Hf": 0.0, "Hg": 0.0, "Yb": 0.05}, "lowest_empty_state_shares": {"O": 0.45, "Si": 0.0, "Hf": 0.06, "Hg": 0.46, "Yb": 0.03}, "threshold_shift_V": 0.766, "largest_force_left_eV_per_angstrom": 1.348, "dopants": {"Hg": {"effective_coordination_number": 2.3, "oxygen_bond_angstrom": 2.092, "share_of_its_oxygens_on_Si": 0.5, "share_of_its_oxygens_on_Hf": 0.38}, "Yb": {"effective_coordination_number": 4.82, "oxygen_bond_angstrom": 2.184, "share_of_its_oxygens_on_Si": 0.63, "share_of_its_oxygens_on_Hf": 0.42}}, "Si_O_Si_bridges": 40, "oxygens_on_one_Si": 16, "O_O_bonds": 0}, "structure_from_the_learned_potentials": {"cell_angstrom": [10.5, 10.5, 29.0], "elements": "O O O Si O O Si Si O O O O O O Si O O Si Si O O O Si O O Si Si Si Si O O O Si Si O O O O O O O O O Si O Si O O O O O O Si Si Si O Si O Si O Si O O Si O Si Si O O O O O O O Hf O O O Hf O O O Hf O O O O Hf Hf Hf O Hf Hf Hf O Hf Hf O Hf O Hf Hf O O O Hf Hf O O O O O Hf O O O Hf O O O Hf Hf O Hf O Hf Hf O O O O O O O O O Hf O O O O O O O O O O Hg Hg O O O Yb O Hg O Yb Hg Yb O Yb O", "tags": "001010111011001110000110000011110101011110001100110011000111111100001100212122211211121222112121112111212212211112122212222121111112221122221212111111111111111111", "positions_angstrom": [[1.993, 1.491, 8.873], [4.124, 2.274, 7.476], [1.135, 0.112, 11.67], [9.264, 4.665, 5.952], [8.948, 9.023, 10.283], [5.684, 2.677, 5.445], [4.656, 9.983, 9.562], [2.472, 4.079, 12.909], [7.884, 0.78, 10.162], [8.797, 4.752, 7.506], [5.59, 8.857, 10.275], [0.97, 6.075, 10.078], [2.145, 7.383, 7.936], [10.11, 0.345, 8.628], [8.546, 3.064, 11.266], [8.514, 9.061, 13.048], [3.519, 3.534, 9.683], [0.971, 0.713, 7.866], [4.201, 2.12, 5.87], [4.209, 0.537, 5.508], [8.827, 8.846, 5.962], [0.376, 1.461, 13.927], [8.711, 10.253, 9.248], [0.707, 1.694, 6.583], [6.186, 9.282, 5.941], [2.077, 8.446, 6.704], [9.853, 7.606, 6.271], [4.667, 9.713, 6.329], [0.642, 1.587, 12.318], [1.945, 7.989, 11.886], [8.533, 4.173, 12.443], [6.609, 4.546, 9.138], [0.854, 7.152, 8.901], [8.008, 4.338, 13.995], [7.365, 2.613, 7.576], [5.53, 8.073, 13.008], [4.688, 10.034, 7.918], [3.189, 9.758, 10.219], [7.233, 5.766, 14.094], [0.898, 8.613, 9.729], [3.996, 4.249, 12.544], [10.065, 7.369, 7.898], [2.804, 2.816, 5.297], [7.881, 3.848, 8.493], [1.737, 2.782, 12.187], [6.542, 1.097, 11.013], [1.689, 9.894, 7.308], [1.978, 3.761, 7.574], [7.401, 7.316, 11.386], [4.951, 6.379, 11.042], [3.549, 8.567, 6.028], [7.71, 10.076, 7.965], [1.79, 9.316, 10.877], [0.992, 6.628, 11.645], [2.926, 2.761, 8.443], [8.186, 3.61, 5.279], [1.425, 3.113, 6.189], [5.243, 0.927, 10.05], [7.924, 0.265, 16.951], [9.717, 1.99, 11.647], [5.805, 7.652, 11.386], [7.227, 3.126, 14.676], [6.888, 2.69, 11.297], [8.723, 8.187, 11.685], [9.304, 6.249, 5.535], [7.235, 2.443, 5.953], [7.643, 9.903, 6.354], [7.726, 0.898, 5.663], [8.89, 3.473, 9.743], [2.296, 3.871, 14.561], [0.268, 4.088, 5.618], [0.856, 7.983, 5.72], [8.337, 4.731, 23.669], [10.4, 8.2, 16.189], [1.793, 2.978, 23.293], [3.404, 6.662, 14.86], [8.335, 1.232, 23.664], [0.321, 9.98, 21.907], [9.708, 8.229, 22.194], [4.285, 1.196, 20.113], [4.029, 8.24, 19.966], [0.319, 2.981, 21.906], [5.324, 8.307, 17.825], [9.388, 8.318, 19.992], [9.664, 4.917, 20.125], [3.044, 9.986, 21.71], [6.816, 7.954, 19.274], [1.794, 9.979, 23.295], [1.794, 6.478, 23.288], [7.044, 6.479, 23.296], [1.139, 1.156, 16.508], [0.342, 1.2, 18.436], [4.46, 8.231, 22.191], [3.091, 10.189, 19.552], [3.088, 8.231, 23.661], [7.928, 9.918, 19.652], [8.092, 6.319, 19.633], [7.796, 1.844, 17.368], [7.04, 2.979, 23.293], [9.485, 1.096, 19.98], [7.399, 2.683, 19.274], [3.18, 6.319, 19.561], [0.645, 1.23, 23.721], [5.626, 2.79, 18.414], [3.088, 4.729, 23.659], [9.707, 1.229, 22.194], [5.43, 6.565, 14.513], [5.896, 8.233, 23.721], [5.57, 2.978, 21.903], [9.223, 10.167, 17.863], [2.095, 1.604, 19.191], [1.51, 5.419, 12.565], [3.708, 3.02, 19.22], [3.046, 6.481, 21.705], [6.774, 9.924, 17.743], [5.572, 6.481, 21.907], [4.455, 1.229, 22.193], [0.647, 4.732, 23.719], [10.296, 3.079, 17.821], [8.295, 9.98, 21.71], [7.043, 9.98, 23.293], [9.706, 4.73, 22.194], [8.338, 8.229, 23.667], [3.174, 5.095, 16.171], [0.647, 8.227, 23.72], [0.347, 4.927, 18.497], [10.494, 8.238, 18.224], [9.341, 6.437, 18.037], [9.984, 7.156, 11.977], [1.34, 6.912, 18.85], [4.411, 4.776, 20.1], [8.294, 6.48, 21.711], [0.322, 6.479, 21.899], [5.895, 4.729, 23.718], [5.067, 0.848, 15.339], [6.873, 0.985, 20.07], [4.459, 4.729, 22.189], [5.894, 1.229, 23.72], [3.041, 2.975, 21.706], [3.086, 1.231, 23.669], [3.508, 3.321, 17.175], [8.292, 2.983, 21.709], [1.161, 5.045, 16.598], [5.574, 9.98, 21.9], [4.049, 6.56, 17.733], [3.988, 9.741, 17.829], [9.455, 4.501, 14.84], [2.174, 8.55, 14.553], [3.088, 0.759, 15.889], [5.104, 4.809, 15.565], [7.152, 4.694, 19.322], [2.12, 4.507, 19.266], [5.123, 4.351, 10.644], [6.343, 0.369, 12.395], [9.846, 6.445, 15.351], [8.071, 10.479, 15.405], [5.744, 2.788, 16.163], [10.229, 9.808, 14.371], [0.516, 3.065, 15.57], [5.836, 7.985, 15.854], [6.449, 9.858, 14.125], [1.217, 9.741, 18.808]]}, "structure_after_r2SCAN": {"cell_angstrom": [10.5, 10.5, 29.0], "elements": "O O O Si O O Si Si O O O O O O Si O O Si Si O O O Si O O Si Si Si Si O O O Si Si O O O O O O O O O Si O Si O O O O O O Si Si Si O Si O Si O Si O O Si O Si Si O O O O O O O Hf O O O Hf O O O Hf O O O O Hf Hf Hf O Hf Hf Hf O Hf Hf O Hf O Hf Hf O O O Hf Hf O O O O O Hf O O O Hf O O O Hf Hf O Hf O Hf Hf O O O O O O O O O Hf O O O O O O O O O O Hg Hg O O O Yb O Hg O Yb Hg Yb O Yb O", "tags": "001010111011001110000110000011110101011110001100110011000111111100001100212122211211121222112121112111212212211112122212222121111112221122221212111111111111111111", "positions_angstrom": [[1.993, 1.491, 8.873], [4.124, 2.274, 7.476], [1.3, 0.042, 11.604], [9.264, 4.665, 5.952], [8.954, 8.926, 10.218], [5.684, 2.677, 5.445], [4.719, 9.916, 9.526], [2.566, 4.029, 12.809], [7.933, 0.705, 10.204], [8.797, 4.752, 7.506], [5.713, 8.79, 10.167], [0.997, 6.032, 10.046], [2.145, 7.383, 7.936], [10.11, 0.345, 8.628], [8.625, 2.883, 11.138], [8.428, 8.803, 12.954], [3.484, 3.496, 9.724], [0.971, 0.713, 7.866], [4.201, 2.12, 5.87], [4.209, 0.537, 5.508], [8.827, 8.846, 5.962], [0.46, 1.348, 13.697], [8.729, 10.208, 9.22], [0.707, 1.694, 6.583], [6.186, 9.282, 5.941], [2.077, 8.446, 6.704], [9.853, 7.606, 6.271], [4.667, 9.713, 6.329], [0.809, 1.535, 12.088], [1.942, 7.908, 11.941], [8.723, 3.942, 12.36], [6.659, 4.598, 9.15], [0.854, 7.152, 8.901], [8.043, 3.99, 13.851], [7.365, 2.613, 7.576], [5.525, 7.81, 12.815], [4.688, 10.034, 7.918], [3.294, 9.58, 10.22], [7.227, 5.409, 13.897], [0.906, 8.568, 9.769], [4.097, 4.4, 12.528], [10.065, 7.369, 7.898], [2.804, 2.816, 5.297], [7.881, 3.848, 8.493], [1.908, 2.72, 12.032], [6.56, 1.017, 11.006], [1.689, 9.894, 7.308], [1.978, 3.761, 7.574], [7.425, 7.121, 11.223], [4.983, 6.272, 10.765], [3.549, 8.567, 6.028], [7.71, 10.076, 7.965], [1.886, 9.202, 10.869], [1.017, 6.542, 11.61], [2.926, 2.761, 8.443], [8.186, 3.61, 5.279], [1.425, 3.113, 6.189], [5.26, 0.859, 10.057], [7.93, -0.111, 16.77], [9.878, 1.853, 11.429], [5.832, 7.513, 11.173], [7.256, 2.734, 14.435], [6.944, 2.604, 11.272], [8.724, 8.009, 11.54], [9.304, 6.249, 5.535], [7.235, 2.443, 5.953], [7.643, 9.903, 6.354], [7.726, 0.898, 5.663], [8.932, 3.39, 9.66], [2.4, 3.627, 14.399], [0.268, 4.088, 5.618], [0.856, 7.983, 5.72], [8.434, 4.251, 23.329], [10.574, 8.048, 15.698], [1.89, 2.498, 22.953], [3.41, 6.324, 14.685], [8.432, 0.751, 23.324], [0.418, 9.499, 21.568], [9.805, 7.748, 21.854], [4.331, 0.717, 19.779], [4.176, 7.797, 19.622], [0.416, 2.5, 21.566], [5.353, 7.902, 17.544], [9.502, 7.855, 19.665], [9.768, 4.502, 19.772], [3.141, 9.506, 21.37], [6.935, 7.495, 18.913], [1.89, 9.499, 22.955], [1.891, 5.997, 22.949], [7.141, 5.998, 22.957], [1.065, 0.669, 16.129], [0.378, 0.793, 18.106], [4.557, 7.751, 21.851], [3.137, 9.746, 19.23], [3.185, 7.751, 23.321], [7.948, 9.42, 19.375], [8.199, 5.876, 19.305], [7.971, 1.446, 17.271], [7.137, 2.498, 22.954], [9.585, 0.668, 19.665], [7.432, 2.23, 19.131], [3.255, 5.902, 19.289], [0.742, 0.75, 23.381], [5.677, 2.356, 18.187], [3.185, 4.248, 23.319], [9.804, 0.749, 21.854], [5.438, 6.154, 14.184], [5.993, 7.752, 23.381], [5.666, 2.498, 21.563], [9.232, 9.649, 17.569], [2.174, 1.147, 18.775], [1.523, 5.324, 12.542], [3.765, 2.561, 18.966], [3.143, 6.0, 21.365], [6.74, 9.544, 17.486], [5.669, 6.0, 21.567], [4.552, 0.748, 21.854], [0.744, 4.252, 23.379], [10.566, 2.724, 17.511], [8.392, 9.499, 21.37], [7.14, 9.499, 22.953], [9.802, 4.249, 21.854], [8.435, 7.749, 23.327], [3.27, 4.701, 16.072], [0.744, 7.746, 23.38], [0.448, 4.584, 18.182], [10.557, 7.86, 17.944], [9.441, 6.09, 17.671], [9.994, 7.031, 11.934], [1.432, 6.567, 18.552], [4.472, 4.329, 19.781], [8.391, 5.999, 21.371], [0.419, 5.998, 21.559], [5.992, 4.249, 23.378], [5.02, 0.564, 15.11], [6.936, 0.484, 19.797], [4.556, 4.249, 21.849], [5.991, 0.748, 23.38], [3.138, 2.494, 21.366], [3.183, 0.75, 23.329], [3.564, 2.884, 16.882], [8.388, 2.502, 21.369], [1.229, 4.862, 16.292], [5.671, 9.5, 21.561], [4.129, 6.133, 17.462], [3.946, 9.255, 17.473], [9.413, 4.158, 14.803], [1.967, 7.603, 14.933], [3.044, 0.462, 15.617], [5.128, 4.486, 15.327], [7.241, 4.287, 18.974], [2.23, 4.128, 18.878], [5.166, 4.246, 10.541], [6.352, 0.249, 12.366], [9.646, 6.189, 15.09], [7.956, 10.207, 15.205], [5.772, 2.465, 15.956], [9.882, 10.062, 13.871], [0.604, 2.826, 15.368], [5.812, 7.556, 15.572], [6.298, 9.581, 13.99], [1.255, 9.34, 18.493]]}, "run_times": ["melt and quench of 2 cells with the learned potential PET-MAD, 64 runs (162 atoms): 2,066 to 5,110 s each on 4 vCPUs (AMD EPYC, Intel Xeon).", "r²SCAN relaxation in VASP, 114 runs (162 atoms): 1,235 to 19,064 s each on 16 vCPUs (AMD EPYC, Intel Xeon).", "HSE06 single point in VASP, 3 runs (162 atoms): 1,603 to 1,974 s each on 16 vCPUs (AMD EPYC)."]}